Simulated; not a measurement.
{"formula": "Ta3CP", "space_group": "Cmcm", "property": "optical response and colour of a metal", "method": {"name": "r²SCAN", "program": "dft", "known_error": "In our tests on 21 metals, its reflectance near 633 nm missed the measured one by 4 percentage points in the median, but by 19 to 28 in copper, TiN and AuAl₂, and in an earlier test by 38 in VN."}, "notes": ["The spectrum is that of independent particles, without local fields or spin–orbit coupling. The free electrons' damping isn't calculated, but taken as 0.1 eV. The transitions between bands are smeared by 0.1 eV, and their lifetimes, which would smooth peaks and dips, are left out.", "A reflectance is a flat surface's at normal incidence, and the colour is that of its mirror reflection in daylight. They and ε are means over polarisations. The film is free-standing and has that mean ε, and the sunlight is AM1.5G. The sphere is far smaller than the wavelength, and a value for a range is a mean over photon energy.", "The lowest plasmon is taken as the first energy at which ε₁ rises through zero with an ε₂ under 2, or under 5 if that zero is sharp. The strongest peak of energy loss can lie far higher. Over 8 eV ε₁ often grazes zero, so the plasmon can be many eV wide, and another zero could have counted. Its energy hasn't been tested against measurement."], "values": {"unscreened_plasma_energy_of_free_electrons_eV": 4.97, "least_unscreened_plasma_energy_over_polarisations_eV": 3.94, "polarisation_of_plasmon_and_onset": "along c", "lowest_plasmon_eV": 22.47, "interband_onset_eV": null, "reflectance_percent": {"450 nm": 49, "550 nm": 48, "633 nm": 51, "650 nm": 53}, "permittivity_at_633_nm": {"ε1": -1.3, "ε2": 15}, "interband_ε2": {"0.5 eV": 104, "0.75 eV": 56, "1 eV": 38, "1.25 eV": 31, "1.5 eV": 27, "2 eV": 15, "3 eV": 16, "5 eV": 9.8}, "plasmonic_quality_−ε1/ε2_at_633_nm": 0.09, "colour_CIELAB": {"L*": 75, "a*": 1, "b*": -1, "C*": 1}, "sunlight_absorbed_by_an_opaque_piece_percent": 38, "daylight_through_a_10_nm_film_percent": 27, "width_of_hyperbolic_range_eV": 0.0, "absorption_of_a_small_sphere_in_water_um2_per_um3": {"400 to 700 nm": 15, "700 to 1350 nm": 4.6}, "mean_interband_ε2_from_800_to_2500_nm": 46}, "structure": {"cell": {"a": 3.312, "b": 10.463, "c": 8.014}, "sites": [["Ta", "4c", 0, 0.0674, 0.25], ["Ta", "8f", 0, 0.3637, 0.0603], ["C", "4a", 0, 0, 0], ["P", "4c", 0, 0.7434, 0.25]], "relaxed_in": "r²SCAN", "starting_structure": "a calculated one from the Alexandria database"}, "ground_state": {"method": "r²SCAN", "program": "dft", "energy_above_hull_meV_per_atom": 74, "magnetic_order": "none"}, "notes_on_the_results": {"notes": ["The free electrons' plasma energy is 4.97 eV (4.5 along a, 3.9 along b and 6.2 along c). The plasmon is given for light polarised along c, where the crystal conducts best. That polarisation's ε₁ first rises through zero at 2.11 eV, but with an ε₂ of 14 that is too damped to count as a plasmon. The lowest zero that is sharp, or has little loss, is the plasmon at 22.47 eV.", "For light polarised along c, the ε₂ of the transitions between bands is already over 1 at 0.3 eV, the lowest energy that is looked at, so no onset is given. A clear window, in which it stays under 1 just above the plasmon, is looked for only where the plasmon lies under 5 eV.", "At 633 nm, by axis, ε is 0.99 + 17i along a, −2.2 + 15i along b and −2.8 + 13i along c. Depending on the polarisation, it reflects 50% along a, 52% along b and 51% along c, a contrast of 2 points.", "The absorption of a small sphere of it in water has no strong, clear peak between 0.5 and 5 eV, but rises to 43 μm² per μm³ by 5 eV. The sphere's plasmon needs ε₁ near −3.5 and a small ε₂.", "From 7.10 eV to 7.93 eV, ε₁ is negative for one polarisation and positive for another, and that is the widest of several such stretches. But to count as hyperbolic it has to be larger in size than ε₂ in both, and no such range is 0.05 eV wide. Within that stretch it comes nearest at 7.21 eV, where ε is −1.0 + 9.2i along a, 0.91 + 8.6i along b and 0.11 + 9.9i along c."]}, "run_times": {"this_property": ["r²SCAN single point with independent-particle optics (10 atoms, 432 k-points, 216-point k-mesh for the optics, 125 bands, k·p interpolation between the k-points): 59 s on 4 vCPUs (AMD EPYC)."]}}